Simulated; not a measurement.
{"formula": "ScTi2P", "space_group": "Cmcm", "property": "orbital make-up of the electronic states", "method": {"name": "r²SCAN, with Löwdin's projections of the states", "program": "our DFT code", "known_error": "In our tests on 61 crystals, our DFT code and VASP agreed within 0.05 eV on a centre and 1 point on a share nine times in ten, but another choice of orbitals often changes a share by 10 to 60% of itself, and typically moves a centre by 0.1 eV, or by 0.3 for an early metal's d and 0.7 for a metal's p."}, "notes": ["Our DFT code projects the states on free atoms' orbitals, made orthogonal by Löwdin's method, and our own script averages over energy, so counts and shares are approximate.", "A shell's centre is the mean energy of the middle 80% of its filled states, over all its element's atoms, and its marks are the means around their 10% and 90% points. Its count includes its share of the bonds, so a formally empty shell has one too.", "Energies are from the Fermi level, and states are counted down to −17 eV. A shell may have gaps between its marks, so its centre is a mean and needn't be a level. Weight in a distant band can pull a mark far out, and the centre too.", "Densities of states are of both spins, and are converged to about 5%, except beside narrow peaks and in dips. Those at the Fermi level are averaged over about 0.1 eV, so beside a steep edge they take in its tail.", "The rest of the states lies in shells that aren't named, such as most elements' outer s, or in no orbital, as between the atoms. Most metals' empty p shells aren't projected on, so their neighbours' counts and shares take in part of that weight.", "The d shell of Sc is wide enough to take in part of the neighbours' states, so its weight in the filled states and at the Fermi level can be too high.", "The remaining notes are on the crystal's structure and ground state.", "r²SCAN can give a metal moments that are too large, or that the real one lacks, and can choose the wrong order."], "caution": "The crystal's structure or ground state is in some doubt; see the notes after the results.", "structure": {"cell": {"a": 3.541, "b": 9.958, "c": 7.751}, "sites": [["Sc", "4c", 0, 0.0572, 0.25], ["Ti", "8f", 0, 0.3549, 0.0479], ["P", "4c", 0, 0.7667, 0.25]], "relaxed_in": "r²SCAN", "starting_structure": "a calculated one from the Alexandria database"}, "values": {"filled_shells": {"Sc 3d": {"electrons_per_atom": 1.9, "centre_eV": -1.37, "lower_mark_eV": -4.9, "upper_mark_eV": -0.3}, "Ti 3d": {"electrons_per_atom": 3.0, "centre_eV": -1.32, "lower_mark_eV": -4.4, "upper_mark_eV": -0.3}, "P 3p": {"electrons_per_atom": 3.9, "centre_eV": -4.08, "lower_mark_eV": -5.3, "upper_mark_eV": -2.2}}, "states_at_the_fermi_level_per_eV_per_atom": 0.62, "mean_states_per_eV_per_atom_in_ranges_from_the_fermi_level": {"−1.5 to 0 eV": 1.13, "−0.3 to 0 eV": 0.73, "0 to 0.3 eV": 0.5, "0 to 1.5 eV": 0.84}, "shares_at_the_fermi_level_percent": {"Ti 3d": 75, "Sc 3d": 15, "P 3p": 2, "the rest": 8}, "states_at_the_fermi_level_per_eV_per_atom_of_its_element": {"Sc 3d": 0.38, "Ti 3d": 0.93, "P 3p": 0.041}}, "ground_state": {"method": "r²SCAN", "program": "our DFT code", "energy_above_hull_meV_per_atom": 51, "magnetic_order": "ferromagnetic", "kind_of_order_is_decided_in_this_method": false}, "notes_on_the_results": {"notes": ["Within 1.5 eV of the Fermi level the density of states, per eV and atom and averaged over about 0.1 eV, is highest (1.56) at −0.45 eV. It stays above half of that from −1.43 to −0.23 eV. Within 1.5 eV of the Fermi level it is lowest (0.47) at +0.15 eV.", "The remaining notes are on the crystal's structure and ground state.", "The magnetic order is undecided, since the lowest states are too close to rank with confidence."]}, "run_times": {"this_property": ["Our DFT code, r²SCAN single point with density of states (8 atoms, 605 k-points, 3,600-point k-mesh for the density of states, spin-polarised): 77 s on 16 vCPUs (AMD EPYC)."]}}